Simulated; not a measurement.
{"formula": "CuInSnSe4", "space_group": "I-4", "property": "piezoelectric response", "method": {"name": "r²SCAN+rVV10, from the Berry phases and stresses of strained cells, the Born charges and the vibrations at Γ, at 0 K, with the response to a field in r²SCAN", "program": "dft", "known_error": "In our tests of r²SCAN on three crystals like wurtzite, d₃₃ was 2 to 20% from the measured one, and a soft crystal's coefficients, or those whose electrons' and atoms' parts largely cancel, can be much further off."}, "notes": ["The coefficients are the independent ones of one domain, in Voigt's notation, with x along a and y in the plane of a and b. e is for a held strain, and d for a free crystal. Both change sign in the inverted crystal.", "The values leave out spin–orbit coupling.", "The remaining notes are on the crystal's structure and ground state.", "r²SCAN+rVV10 puts Cu's and Ag's filled d levels too high, so such a compound's gap is typically 0.6 to 1.1 eV too narrow, and can close."], "values": {"largest_longitudinal_e_C_per_m2": 0.25, "largest_longitudinal_d_pC_per_N": 5.4, "largest_shear_d_pC_per_N": 13.2, "size_of_hydrostatic_d_pC_per_N": 0.0, "largest_longitudinal_g_mV_m_per_N": 49.8, "largest_thickness_coupling_k2_percent": 0.9, "largest_shear_thickness_coupling_k2_percent": 2.0, "largest_clamped_film_e31f_C_per_m2": 0.27, "largest_harvesting_figure_GPa": 0.65, "e_C_per_m2": {"e14": -0.15, "e15": 0.14, "e31": 0.09, "e36": -0.25}, "d_pC_per_N": {"d14": -5.3, "d15": 5.0, "d31": 4.2, "d36": -10.3}, "elastic_constants_GPa": {"C11": 50.9, "C12": 25.8, "C13": 30.9, "C33": 54.5, "C44": 27.7, "C66": 25.6, "C16": 1.1}}, "structure": {"cell": {"a": 5.715, "c": 11.284}, "sites": [["Cu", "2a", 0, 0, 0], ["In", "2b", 0, 0, 0.5], ["Sn", "2c", 0, 0.5, 0.25], ["Se", "8g", 0.2154, 0.2548, 0.8693]], "relaxed_in": "r²SCAN+rVV10", "starting_structure": "a calculated one from the Materials Project"}, "ground_state": {"method": "r²SCAN+rVV10", "program": "dft", "energy_above_hull_meV_per_atom": 14, "magnetic_order": "none"}, "notes_on_the_results": {"notes": ["The longitudinal e is largest in size along (x, y, z) = (0.38, 0.72, 0.58), at −0.25 C/m². Of that, +0.45 comes from the electrons with the atoms held, and −0.70 from the atoms' shifts.", "A plate's most nearly longitudinal thickness vibration has a coupling k² of up to 0.9%, with the plate's normal along (x, y, z) = (0.35, 0.77, 0.53). Along it, the static permittivity with the cell held is 11.9, and the stiffness against stretching is 69 GPa. A shear thickness vibration's k² is up to 2.0%, with the normal along (x, y, z) = (−0.24, 0.69, 0.68). Its motion is along (x, y, z) = (0.96, 0.22, 0.19), with an e of 0.23 C/m² in size and a stiffness at zero field of 23.8 GPa. The static permittivity along that normal is 12.1.", "In a film that its substrate holds in the plane, the transverse coefficient e₃₁,f, which is the charge on its faces for a stretch in the plane, is up to 0.27 C/m² in size, with the film's normal along c. With that normal, e₃₁,f is −0.27 C/m² for a stretch along (x, y, z) = (0.57, 0.82, 0.00), against +0.27 for one across that. Of the −0.27, +0.51 comes from the electrons with the atoms held, and −0.78 from the atoms' shifts, to which the vibration at 211 cm⁻¹ (67% Se and 29% Sn, by kinetic energy) gives −0.52. The harvesting figure e₃₁,f²/ε is up to 0.65 GPa, with the normal along c, where the film's relative permittivity is 12.8.", "In size, the largest longitudinal d is 5.4 pC/N, along (x, y, z) = (0.34, 0.74, 0.58). The largest voltage coefficient g of a plate with electrodes on its faces, which is d over the free crystal's permittivity, both along its normal, is 49.8 mV m/N, along (x, y, z) = (0.34, 0.75, 0.56). The largest shear coefficient of any cut is 13.2 pC/N in size, with the field along c, and the shear in the plane normal to the field. The crystal isn't polar, so an equal pressure on all sides gives no polarisation."]}, "run_times": {"this_property": ["r²SCAN+rVV10 finite-difference Γ-point phonons with their ground state (7 atoms, 200 k-points): 7.9 min on 4 vCPUs (Intel Xeon Platinum 8488C).", "r²SCAN DFPT permittivity and Born charges with their ground state (7 atoms, 200 k-points, further k-points of its own for the field's response): 84 s on 4 vCPUs (AMD EPYC 9R45).", "r²SCAN+rVV10 single point with Berry-phase polarisation, 4 runs (7 atoms, 8×8×8 k-mesh): 39 s to 2.3 min each on 4 vCPUs (Intel Xeon), summing to 6.0 min.", "r²SCAN+rVV10 single point with Berry-phase polarisation (7 atoms, 8×8×8 k-mesh): 15 s on 16 vCPUs (AMD EPYC 9R45).", "Together these used 65 vCPU-minutes."]}}